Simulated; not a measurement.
{"material": "amorphous ZrO₂", "defect": "interstitial Br", "method": "These results are calculated by density functional theory, in the hybrid HSE06 unless a key names another functional. The film is modelled by 6 periodic cells, with no surface, which were chosen from 12 for a low energy and a wide gap. First the learned potential PET-MAD-S 1.6 quenched them from the melt at about 70 K/ps, with springs to keep hot anions from pairing. r²SCAN then aged each by keeping whichever of over 100 local disturbances lowered it, and r²SCAN+rVV10 relaxed it to zero stress. Plain r²SCAN then relaxed its atoms once more. Each site is a random hollow of a cell. The film only relaxes about the defect, and isn't melted or annealed with it, so an impurity that was there during growth may be bonded otherwise. The search can move the defect by a bond or more, and to another place at each charge. Our plane-wave PAW DFT code relaxed each charge at fixed volume and spin, first in r²SCAN (500 eV) from distorted starts and from the neighbouring charges' structures, and then in HSE06 (450 eV) from the best of those, at Γ. Spin–orbit coupling and zero-point motion are left out. Charged cells have Kumagai and Oba's correction, and vertical levels that of Gake et al., both in our own code, with the film's dielectric constants from perturbation theory in r²SCAN, at Γ in one to three of its cells.", "known_error": "In our tests, mostly on vacancies, H and main-group guests in oxides and nitrides, a site's thermodynamic level in HSE06 moved by 0.05 eV in VASP at the same structures (root mean square), by 0.2 in a cell four times as large, and by 0.2 with 60% more starts, which moved a mean of six sites by 0.1. Most hardly moved, and a few by 1 eV or more. Those starts moved HSE06's vertical levels by 0.4 eV, and formation energies in both HSE06 and r²SCAN by 0.2, apart from two sites in Si₃N₄. Where we compared them, HSE06's gaps of such cells lay from about 1.5 eV under measured ones (SiO₂ and AlN) to about 1 over (Nb₂O₅), so whether a level near an edge is in a real film's gap isn't settled.", "check_against_measurements": "In HSE06, eleven vertical levels in amorphous oxides were 0.9 eV from measured absorption, photoemission and detrapping energies (root mean square), which misses our bar of 0.6, though an absorption also has the attraction that these leave out. The error in a change was 1.2 eV, against 2.1 for predicting none. HSE06's thermodynamic levels in two silicate glasses failed against redox potentials in melts: under 80% of pairs were in order, and changes were worse than predicting none. A melt compensates each charge and these cells don't, and the errors follow the defect's charge, by about 1 eV for each unit.", "definitions": "A level is the Fermi level at which two relaxed charges are equal in energy, whatever barrier lies between them. A vertical level keeps the atoms of its first charge, and has no attraction between electron and hole. Each method's edges are its own highest filled and lowest empty levels of the same cell with nothing added. They can be tail states, and they and the film's own traps can lie on the miscoordinated atoms that a fast quench leaves. U is the level at which a charge gains an electron less that at which it loses one. It is given only at sites where every carrier is on or beside the defect, so its mean needn't be the difference of the mean levels. A carrier counts as spread if under about half of it lies in a sphere of 15 atoms' volume. So small a cell can't hold a shallow, hydrogen-like state. A state with no unpaired electron is spin-restricted. Each method has its own state of each charge, which is the lowest that it found, except that one with a spread carrier has to be 0.7 eV lower to count, and one with a carrier trapped elsewhere 0.5 eV. Charges that weren't tried can be lower, as the film itself can trap further carriers. A bond is any contact within 0.45 Å of the covalent radii's sum that no third atom bridges at over 80°. Formation energies have the Fermi level at the method's own valence edge, and exchange atoms with solid Br₂. They leave out what the glass itself gained, where undoing the defect shows a gain. An atom's spin or share is that in its Voronoi cell.", "charges_tried": ["+1", "0", "−1"], "site": "4 of 6", "place_angstrom": [4.33, 3.52, 2.67], "the_host_cells_atoms_by_number_of_bonds_in_r2scan": {"O": {"2": 1, "3": 39, "4": 31, "5": 1}, "Zr": {"5": 1, "6": 10, "7": 18, "8": 6, "9": 1}}, "structure_before_relaxing_made_from_the_r2scan_host": {"lattice_angstrom": [[11.041, -0.107, 0.122], [-0.105, 10.782, 0.028], [0.122, 0.026, 10.953]], "positions_angstrom": {"O1": [5.51, 8.08, 8.32], "O2": [8.86, 9.59, 6.84], "O3": [7.61, 2.28, 3.08], "O4": [1.16, 2.98, 8.62], "O5": [11.15, 0.5, 3.02], "O6": [10.38, 8.75, 3.16], "O7": [1.52, 3.02, 2.98], "O8": [6.47, 6.99, 5.69], "O9": [3.62, 4.67, 4.07], "O10": [1.68, 5.75, 6.64], "O11": [10.13, 2.62, 3.97], "O12": [0.01, 10.02, 5.31], "O13": [8.97, 2.96, 6.81], "O14": [3.44, 6.19, 1.74], "O15": [5.95, 10.81, 1.0], "O16": [10.96, 1.45, 0.61], "O17": [1.36, 7.7, 2.43], "O18": [6.65, 10.37, 7.87], "O19": [3.98, 9.47, 10.57], "O20": [6.3, 4.5, 7.44], "O21": [0.98, 7.93, 10.6], "O22": [0.72, 5.46, 1.34], "O23": [4.55, 5.43, 10.55], "O24": [4.47, 9.23, 6.11], "O25": [5.47, 8.26, 1.84], "O26": [9.02, 11.32, 9.09], "O27": [6.74, 1.75, 6.03], "O28": [7.2, 5.17, 1.77], "O29": [3.93, 6.95, 5.13], "O30": [5.68, 6.32, 3.46], "O31": [2.52, 0.99, 10.52], "O32": [7.64, -1.32, 10.39], "O33": [5.76, 2.84, 0.75], "O34": [9.82, 8.29, 8.94], "O35": [1.56, 7.88, 5.03], "O36": [2.75, 9.08, 8.3], "O37": [1.91, 10.08, 1.52], "O38": [4.08, 3.5, 6.29], "O39": [7.22, 4.72, 9.86], "O40": [0.88, 5.55, 4.19], "O41": [8.94, 8.22, 0.98], "O42": [7.56, 8.13, 3.37], "O43": [6.88, 9.59, 5.28], "O44": [6.84, 4.45, 4.73], "O45": [9.06, 0.79, 5.12], "O46": [0.67, 7.89, 7.31], "O47": [8.34, 10.53, 2.71], "O48": [5.5, -0.41, 3.36], "O49": [9.83, 6.15, 10.54], "O50": [5.21, 0.97, 9.47], "O51": [3.99, 3.34, 8.91], "O52": [4.86, 1.91, 4.15], "O53": [9.47, 3.35, 9.7], "O54": [9.57, 6.08, 2.7], "O55": [1.84, 5.56, 9.3], "O56": [7.26, 2.23, 8.6], "O57": [9.19, 7.46, 5.36], "O58": [6.47, 7.07, 10.67], "O59": [8.13, 1.59, 0.54], "O60": [2.18, 0.72, 4.27], "O61": [10.13, 5.5, 7.65], "O62": [3.83, 1.21, 1.72], "O63": [4.37, 0.84, 7.04], "O64": [9.39, 4.86, 4.84], "O65": [3.43, 8.74, 3.34], "O66": [2.5, 3.34, 0.59], "O67": [1.54, 2.87, 5.88], "O68": [10.7, 0.94, 7.19], "O69": [9.55, 3.51, 1.63], "O70": [7.68, 6.7, 8.24], "O71": [0.52, 10.59, 9.18], "O72": [4.08, 5.98, 7.49], "Zr73": [10.72, 9.62, 7.65], "Zr74": [2.8, 7.58, 6.77], "Zr75": [7.3, 9.25, 1.59], "Zr76": [3.0, 2.78, 4.47], "Zr77": [8.45, 4.33, 8.25], "Zr78": [0.15, 6.69, 9.0], "Zr79": [5.44, 2.51, 7.7], "Zr80": [7.26, 0.61, 10.04], "Zr81": [8.38, 7.53, 10.12], "Zr82": [1.66, 1.44, 1.62], "Zr83": [7.89, 3.7, 0.48], "Zr84": [10.78, 4.38, 3.03], "Zr85": [10.85, 1.71, 9.5], "Zr86": [5.32, 11.05, 5.41], "Zr87": [4.04, 9.83, 1.67], "Zr88": [5.87, 1.57, 2.38], "Zr89": [5.1, 5.24, 5.52], "Zr90": [5.41, 8.26, 4.19], "Zr91": [10.85, 6.29, 5.84], "Zr92": [1.23, 9.45, 3.61], "Zr93": [1.96, 9.71, 10.28], "Zr94": [7.88, 6.15, 3.91], "Zr95": [2.4, 4.1, 7.58], "Zr96": [9.0, 9.47, 4.52], "Zr97": [2.4, 5.25, 0.23], "Zr98": [5.48, 6.19, 1.32], "Zr99": [2.59, 6.54, 3.58], "Zr100": [8.26, 3.01, 4.91], "Zr101": [0.26, 1.38, 5.06], "Zr102": [9.49, 1.45, 2.2], "Zr103": [7.15, 8.35, 7.05], "Zr104": [4.1, 2.28, 10.67], "Zr105": [10.69, 7.28, 1.55], "Zr106": [8.44, 0.9, 7.16], "Zr107": [4.62, 9.93, 8.41], "Zr108": [5.67, 6.0, 8.92], "Br109": [4.33, 3.52, 2.67]}}, "gap_in_hse06_ev": 4.98, "gap_in_r2scan_ev": 3.82, "levels": [{"charges": "+1/0", "above_valence_edge_in_hse06_ev": 2.28, "below_conduction_edge_in_hse06_ev": 2.7, "above_valence_edge_in_r2scan_ev": 1.38}, {"charges": "0/−1", "above_valence_edge_in_hse06_ev": 1.41, "below_conduction_edge_in_hse06_ev": 3.57, "above_valence_edge_in_r2scan_ev": 0.69}, {"charges": "+1/−1", "above_valence_edge_in_hse06_ev": 1.85, "below_conduction_edge_in_hse06_ev": 3.13, "above_valence_edge_in_r2scan_ev": 1.04}], "vertical_levels": [{"from_charge": "+1", "to_charge": "0", "above_valence_edge_in_hse06_ev": 4.78, "below_conduction_edge_in_hse06_ev": 0.19}, {"from_charge": "0", "to_charge": "+1", "above_valence_edge_in_hse06_ev": 0.1, "below_conduction_edge_in_hse06_ev": 4.88}, {"from_charge": "0", "to_charge": "−1", "above_valence_edge_in_hse06_ev": 3.01, "below_conduction_edge_in_hse06_ev": 1.97}, {"from_charge": "−1", "to_charge": "0", "above_valence_edge_in_hse06_ev": 0.17, "below_conduction_edge_in_hse06_ev": 4.81}], "u_by_charge_in_hse06_ev": {"0": -0.87}, "states_in_hse06": [{"charge": "+1", "unpaired_electrons": 0, "carriers": "on or beside the defect", "lowest_of_the_charges_tried_at_fermi_levels": "below 1.85 eV", "formation_energy_in_r2scan_ev": 0.68, "correction_included_in_hse06_ev": 0.28, "bonds_of_the_added_Br": "O at 1.83, O at 2.31, Zr at 2.69, Zr at 2.75 Å", "new_bonds_between_anions": ["O9–Br109 at 1.83 Å"], "unpaired_electrons_tried_in_either_method": [0, 2], "starts": {"HSE06": 1, "r²SCAN": 14}, "largest_force_ev_per_angstrom": 0.017, "relaxed_positions_of_atoms_that_moved_over_0.15_angstrom": {"O9": [3.82, 4.53, 3.91], "O52": [4.78, 1.72, 4.29], "O60": [2.11, 0.68, 4.43], "Zr76": [2.93, 2.59, 4.58], "Br109": [4.7, 3.9, 2.44]}}, {"charge": "0", "unpaired_electrons": 1, "carriers": "on or beside the defect", "formation_energy_in_r2scan_ev": 2.06, "bonds_of_the_added_Br": "O at 2.29, Zr at 2.65, Zr at 2.73 Å", "atoms_with_most_spin": [{"atom": "O9", "spin": 0.46, "from_the_added_atom_angstrom": 2.3, "bonds": "Zr at 2.16, Zr at 2.23, Zr at 2.25, Br at 2.29 Å"}, {"atom": "Br109", "spin": 0.4}], "unpaired_electrons_tried_in_either_method": [1], "starts": {"HSE06": 1, "r²SCAN": 14}, "largest_force_ev_per_angstrom": 0.028, "relaxed_positions_of_atoms_that_moved_over_0.15_angstrom": {"O18": [6.58, 10.38, 7.72], "O33": [5.99, 2.52, 0.45], "O52": [4.78, 1.74, 4.26], "O59": [8.29, 1.53, 0.54], "Br109": [4.68, 3.86, 2.39]}}, {"charge": "−1", "unpaired_electrons": 0, "lowest_of_the_charges_tried_at_fermi_levels": "above 1.85 eV", "formation_energy_in_r2scan_ev": 2.75, "correction_included_in_hse06_ev": -0.14, "bonds_of_the_added_Br": "Zr at 2.62, Zr at 2.72, Zr at 2.98, Zr at 3.00 Å", "unpaired_electrons_tried_in_either_method": [0], "starts": {"HSE06": 1, "r²SCAN": 9}, "largest_force_ev_per_angstrom": 0.028, "relaxed_positions_of_atoms_that_moved_over_0.15_angstrom": {"O9": [3.4, 4.8, 4.38], "O33": [6.12, 2.39, 0.32], "O52": [4.8, 1.76, 4.24], "O57": [9.25, 7.56, 5.52], "O59": [8.38, 1.49, 0.52], "O64": [9.28, 4.86, 4.72], "O66": [2.38, 3.23, 0.43], "Zr94": [7.79, 6.01, 3.68], "Br109": [4.64, 3.77, 2.18]}}]}